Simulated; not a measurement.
{"series": "Core levels after adsorption of fluorinating gases on Ru(0001), with a quarter layer of O in hcp hollows (2×2)", "what_changes": "the gas", "about": "These values are gathered from the members' own records, and the series may have further members that aren't given here. A pair of members is compared in the methods that have both. The methods disagree on it if two put it in opposite orders, each by more than any stated margin, and it's otherwise too close to tell if one is within that margin. Signs are counted likewise. A percentage is null where the mean size is within the margin. Agreement between methods doesn't show that they're right.", "quantities": [{"quantity": "F 1s binding energy from the Fermi level, in eV", "methods_and_checks": ["Plane-wave PAW DFT in VASP 6.6.1, as the difference of total energies with and without a core hole, corrected on a surface for the hole's periodic images. Each functional takes the same structure, which r²SCAN+rVV10 in our DFT code relaxed, mostly from a learned potential's proposal. Each element's binding energies are tied to one measured line, so the functionals' agreement on their size shows little, and it's their changes between members that test them. The runs have a frozen core, and on our test molecules r²SCAN's 2p shifts of Al, Si, P and S were on average 6 to 7% larger than all-electron PySCF's, by up to 0.6 eV, and some metals' were off by as large a share or more. A small shift whose initial- and final-state parts nearly cancel can be off by a larger one. A member with unlike atoms of an element gives the sort that its note names. Unless the quantity names an element, that atom can be of another element from one member to the next, as the one that binds comes first. Outside metals each face has its own zero, its vacuum level, so a change of binding energy between faces includes that of their potentials, and spectra wouldn't show it as it stands. Members can differ in their site and coverage, and their own records have the known errors."], "members": [{"member": "HF", "note": "1s of F in HF, bonded to H, and to Ru of the surface; its sort is unchecked against measurements", "r²SCAN": 686.45, "RPBE": 686.36, "PBEsol": 686.26}, {"member": "NF3", "note": "1s of F in NF3, bonded to N; its sort is unchecked against measurements", "r²SCAN": 686.21, "RPBE": 686.08, "PBEsol": 686.14}, {"member": "SF4", "note": "1s of F in SF4, bonded to S, and to Ru of the surface; its sort is unchecked against measurements", "r²SCAN": 683.88, "RPBE": 683.83, "PBEsol": 683.93}, {"member": "ClF3", "note": "1s of F in ClF3, bonded to Ru of the surface; its own record has a doubt; its sort is unchecked against measurements", "r²SCAN": 682.61, "RPBE": 682.64, "PBEsol": 682.78}], "agreement": {"margin": 0.1, "all methods": {"on_each_member's_sign": {"agree": 4, "disagree": 0}, "on_each_pair's_order": {"agree": 6, "disagree": 0}}, "RPBE against r²SCAN": {"on_each_member's_sign": {"agree": 4, "disagree": 0}, "on_each_pair's_order": {"agree": 6, "disagree": 0}, "mean_difference": -0.06, "mean_absolute_difference_as_percent_of_the_mean_size": 0.0, "mean_absolute_difference_in_changes_between_members_as_percent_of_their_mean_size": 3.8}, "PBEsol against r²SCAN": {"on_each_member's_sign": {"agree": 4, "disagree": 0}, "on_each_pair's_order": {"agree": 6, "disagree": 0}, "mean_difference": -0.01, "mean_absolute_difference_as_percent_of_the_mean_size": 0.0, "mean_absolute_difference_in_changes_between_members_as_percent_of_their_mean_size": 8.7}}}, {"quantity": "shift of the named atom's line from the free molecule's, in eV", "methods_and_checks": ["Plane-wave PAW DFT in VASP 6.6.1, as the difference of total energies with and without a core hole, corrected on a surface for the hole's periodic images. Each functional takes the same structure, which r²SCAN+rVV10 in our DFT code relaxed, mostly from a learned potential's proposal. Each element's binding energies are tied to one measured line, so the functionals' agreement on their size shows little, and it's their changes between members that test them. The runs have a frozen core, and on our test molecules r²SCAN's 2p shifts of Al, Si, P and S were on average 6 to 7% larger than all-electron PySCF's, by up to 0.6 eV, and some metals' were off by as large a share or more. A small shift whose initial- and final-state parts nearly cancel can be off by a larger one. A member with unlike atoms of an element gives the sort that its note names. Unless the quantity names an element, that atom can be of another element from one member to the next, as the one that binds comes first. Outside metals each face has its own zero, its vacuum level, so a change of binding energy between faces includes that of their potentials, and spectra wouldn't show it as it stands. Members can differ in their site and coverage, and their own records have the known errors."], "members": [{"member": "HF", "note": "1s of F in HF, bonded to H, and to Ru of the surface; counted from free HF's F bonded to H; its sort is unchecked against measurements", "r²SCAN": -2.65, "RPBE": -2.93, "PBEsol": -2.75}, {"member": "NF3", "note": "1s of N in NF3, bonded to 3 F, and to Ru of the surface; counted from free NF3's N bonded to 3 F; its sort is unchecked against measurements", "r²SCAN": -3.8, "RPBE": -4.01, "PBEsol": -3.82}, {"member": "SF4", "note": "2p3/2 of S in SF4, bonded to 4 F, and to 2 Ru of the surface; counted from free SF4's S bonded to 4 F; its sort is unchecked against measurements", "r²SCAN": -5.48, "RPBE": -5.41, "PBEsol": -5.19}, {"member": "ClF3", "note": "1s of F in ClF3, bonded to Ru of the surface; counted from free ClF3's F bonded to Cl (the one at 692.35 eV in r²SCAN, 1.71 Å from its heavy neighbour); its own record has a doubt; its sort is unchecked against measurements", "r²SCAN": -4.53, "RPBE": -4.59, "PBEsol": -4.36}], "agreement": {"margin": 0.1, "all methods": {"on_each_member's_sign": {"agree": 4, "disagree": 0}, "on_each_pair's_order": {"agree": 6, "disagree": 0}}, "RPBE against r²SCAN": {"on_each_member's_sign": {"agree": 4, "disagree": 0}, "on_each_pair's_order": {"agree": 6, "disagree": 0}, "mean_difference": -0.12, "mean_absolute_difference_as_percent_of_the_mean_size": 3.8, "mean_absolute_difference_in_changes_between_members_as_percent_of_their_mean_size": 13.0}, "PBEsol against r²SCAN": {"on_each_member's_sign": {"agree": 4, "disagree": 0}, "on_each_pair's_order": {"agree": 6, "disagree": 0}, "mean_difference": 0.085, "mean_absolute_difference_as_percent_of_the_mean_size": 3.5, "mean_absolute_difference_in_changes_between_members_as_percent_of_their_mean_size": 14.8}}}, {"quantity": "shift from the substrate's own line, of a surface atom that the species has changed, in eV", "methods_and_checks": ["Plane-wave PAW DFT in VASP 6.6.1, as the difference of total energies with and without a core hole, corrected on a surface for the hole's periodic images. Each functional takes the same structure, which r²SCAN+rVV10 in our DFT code relaxed, mostly from a learned potential's proposal. Each element's binding energies are tied to one measured line, so the functionals' agreement on their size shows little, and it's their changes between members that test them. The runs have a frozen core, and on our test molecules r²SCAN's 2p shifts of Al, Si, P and S were on average 6 to 7% larger than all-electron PySCF's, by up to 0.6 eV, and some metals' were off by as large a share or more. A small shift whose initial- and final-state parts nearly cancel can be off by a larger one. A member with unlike atoms of an element gives the sort that its note names. Unless the quantity names an element, that atom can be of another element from one member to the next, as the one that binds comes first. Outside metals each face has its own zero, its vacuum level, so a change of binding energy between faces includes that of their potentials, and spectra wouldn't show it as it stands. Members can differ in their site and coverage, and their own records have the known errors."], "members": [{"member": "HF", "note": "3d5/2 of surface Ru bonded to 9 Ru, and to F of the species; its sort is unchecked against measurements", "r²SCAN": -0.4, "RPBE": -0.38, "PBEsol": -0.35}, {"member": "NF3", "note": "3d5/2 of surface Ru bonded to 9 Ru, and to N of the species; its sort is unchecked against measurements", "r²SCAN": -0.37, "RPBE": -0.35, "PBEsol": -0.31}, {"member": "SF4", "note": "3d5/2 of surface Ru bonded to 9 Ru, and to F of the species; its sort is unchecked against measurements", "r²SCAN": -0.43, "RPBE": -0.4, "PBEsol": -0.37}, {"member": "ClF3", "note": "3d5/2 of surface Ru bonded to 9 Ru, and to F of the species; its own record has a doubt; its sort is unchecked against measurements", "r²SCAN": -0.17, "RPBE": -0.15, "PBEsol": -0.12}], "agreement": {"margin": 0.1, "all methods": {"on_each_member's_sign": {"agree": 4, "disagree": 0}, "on_each_pair's_order": {"agree": 3, "disagree": 0, "too_close_to_tell": 3}}, "RPBE against r²SCAN": {"on_each_member's_sign": {"agree": 4, "disagree": 0}, "on_each_pair's_order": {"agree": 3, "disagree": 0, "too_close_to_tell": 3}, "mean_difference": 0.0225, "mean_absolute_difference_as_percent_of_the_mean_size": 6.6, "mean_absolute_difference_in_changes_between_members_as_percent_of_their_mean_size": 3.7}, "PBEsol against r²SCAN": {"on_each_member's_sign": {"agree": 4, "disagree": 0}, "on_each_pair's_order": {"agree": 3, "disagree": 0, "too_close_to_tell": 3}, "mean_difference": 0.055, "mean_absolute_difference_as_percent_of_the_mean_size": 16.1, "mean_absolute_difference_in_changes_between_members_as_percent_of_their_mean_size": 4.9}}}]}